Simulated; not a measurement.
{"material": "amorphous Ga₂Zr₂O₇ on Si", "family": "amorphous insulators on silicon, germanium and other cubic channels", "design": {"channel": "Si", "host": "Ga", "guest": "Zr", "share": 0.5, "nitrogen": 0}, "what": "one cell of amorphous Ga₂Zr₂O₇", "formula": "Ga20Zr20O70", "method": "Quenched from the melt with the learned potential PET-MAD, which also gave the vibrations, and relaxed with its cell in r²SCAN (our DFT code). The gap with vibrations is from one snapshot, so its difference from the gap at rest is noisy. A gap is at Γ. It passes over one filled level for every 20 anions, and up to as many empty ones that are spread over fewer than ten atoms. The optical permittivity is from r²SCAN in VASP.", "check_against_measurements": {"summary": "This method failed its check, against internal photoemission from one group on 12 channels and photoemission from seven groups on silicon. Between channels, a change in the insulator's conduction edge over the channel's valence edge was 0.68 eV off (root mean square), where 0.5 was allowed and predicting no change gives 0.70. A change of insulator was 0.69 eV off for electrons, against 0.64, and 0.87 for holes, against 0.92. Without silica, both were about twice as far off as predicting no change. Against internal photoemission, the conduction edges of insulators other than silica lay 0.5 eV too low on silicon, on average, and 0.5 eV too high on germanium. Barriers for holes were 0.7 eV too high on average, and Al₂O₃'s and HfO₂'s on silicon 0.9 to 2.3 eV too high. Nine of the alloy channels weren't compared, SiGe among them. The channel's gap, which the barrier for electrons subtracts, is unchecked, as are the density, the permittivity and the bonds.", "properties": {}}, "caveats": ["By our own rule, a cell is partly crystallised if its cations' strongest Bragg peak is over half a perfect crystal's. Glassy ones have 0.15 to 0.4 of it, and some lie between.", "The hybrid's gaps of these glasses can miss those of real films by about 2 eV either way. Silica's is 9.9 eV against a measured 8.9 (Afanas'ev and Stesmans, 2000)."], "quench_ps": 13.8, "partly_crystallised": false, "density_g_cm3": 4.835, "optical_permittivity_zz": 3.722, "gap_ev": {"r2scan": 4.041, "hse06": 5.133, "dielectric_dependent_pbe0": 6.059, "dielectric_dependent_pbe0_with_vibrations": 5.815}, "cations": {"Ga": {"anions_around": 4.6, "median_bond_angstrom": 1.886}, "Zr": {"anions_around": 6.25, "median_bond_angstrom": 2.136}}, "largest_force_left_ev_angstrom": 0.037, "structure_from_learned_potential": {"lattice_angstrom": [[11.414, 0.0, 0.0], [0.0, 11.414, 0.0], [0.0, 0.0, 11.414]], "sites_fractional": [["O", 0.3545, 0.223, 0.6945], ["Ga", 0.4416, 0.3341, 0.6079], ["O", 0.2875, 0.4662, 0.7503], ["O", 0.5388, 0.4434, 0.1245], ["Ga", 0.9058, 0.2316, 0.2642], ["O", 0.9696, 0.5263, 0.9786], ["Ga", 0.1525, 0.0806, 0.4199], ["O", 0.6319, 0.6255, 0.7496], ["O", 0.5393, 0.3556, 0.7324], ["Zr", 0.9808, 0.9997, 0.156], ["O", 0.6786, 0.7718, 0.5467], ["Zr", 0.9235, 0.2102, 0.5732], ["O", 0.5328, 0.0645, 0.5799], ["Zr", 0.2916, 0.5987, 0.6241], ["O", 0.1517, 0.59, 0.302], ["O", 0.3425, 0.4405, 0.5334], ["O", 0.2094, 0.2717, 0.0977], ["Zr", 0.7754, 0.2105, 0.9079], ["Ga", 0.3876, 0.8434, 0.2375], ["O", 0.0024, 0.3533, 0.2016], ["O", 0.0447, 0.7037, 0.1403], ["Ga", 0.5124, 0.2376, 0.8716], ["Ga", 0.2913, 0.0528, 0.8977], ["O", 0.832, 0.1605, 0.7227], ["Zr", 0.9576, 0.434, 0.8126], ["O", 0.623, 0.2588, 0.9951], ["O", 0.3841, 0.3263, 0.9172], ["O", 0.1394, 0.3519, 0.3951], ["Ga", 0.1466, 0.2688, 0.2469], ["Zr", 0.1063, 0.7736, 0.298], ["O", 0.6262, 0.9932, 0.0986], ["O", 0.9824, 0.349, 0.6611], ["Zr", 0.536, 0.7278, 0.4305], ["O", 0.043, 0.1021, 0.0452], ["O", 0.446, 0.2577, 0.4625], ["Zr", 0.7612, 0.7283, 0.7097], ["O", 0.7854, 0.0781, 0.5142], ["Zr", 0.8182, 0.7502, 0.4269], ["O", 0.8017, 0.2753, 0.1315], ["Zr", 0.8988, 0.915, 0.8712], ["O", 0.1913, 0.1719, 0.8609], ["Ga", 0.2623, 0.3121, 0.8021], ["Zr", 0.2003, 0.5609, 0.8929], ["O", 0.701, 0.4247, 0.5481], ["O", 0.61, 0.138, 0.3214], ["O", 0.1517, 0.9181, 0.4064], ["O", 0.8471, 0.7396, 0.8749], ["Zr", 0.2029, 0.8331, 0.7847], ["Zr", 0.3692, 0.3602, 0.0899], ["O", 0.4398, 0.6602, 0.5529], ["O", 0.4522, 0.8935, 0.4217], ["O", 0.8013, 0.5312, 0.1222], ["O", 0.1336, 0.3846, 0.8858], ["Ga", 0.1715, 0.8067, 0.0548], ["O", 0.2977, 0.7534, 0.3504], ["O", 0.8448, 0.0776, 0.2515], ["O", 0.3235, 0.9739, 0.7553], ["O", 0.9429, 0.8205, 0.3288], ["O", 0.2711, 0.1798, 0.3439], ["O", 0.9064, 0.743, 0.5842], ["O", 0.926, 0.8705, 0.0441], ["O", 0.1277, 0.7233, 0.9247], ["O", 0.6874, 0.4201, 0.2931], ["Ga", 0.9043, 0.4093, 0.0826], ["O", 0.4638, 0.2187, 0.1662], ["O", 0.476, 0.5893, 0.312], ["Ga", 0.0967, 0.2381, 0.978], ["Zr", 0.4445, 0.0929, 0.3847], ["Ga", 0.9899, 0.6077, 0.6212], ["O", 0.298, 0.6751, 0.7922], ["O", 0.3039, 0.7465, 0.1319], ["O", 0.6243, 0.1444, 0.802], ["O", 0.8708, 0.2907, 0.4126], ["O", 0.3978, 0.0016, 0.2204], ["O", 0.0685, 0.5752, 0.762], ["Ga", 0.6613, 0.8647, 0.1805], ["Zr", 0.6928, 0.0556, 0.6673], ["Ga", 0.3844, 0.071, 0.6464], ["Zr", 0.6294, 0.2928, 0.1805], ["O", 0.2922, 0.5239, 0.0571], ["O", 0.1326, 0.9076, 0.1794], ["O", 0.0628, 0.1259, 0.5428], ["O", 0.6951, 0.6408, 0.3628], ["O", 0.5341, 0.7735, 0.2258], ["O", 0.237, 0.7859, 0.6096], ["O", 0.7578, 0.9096, 0.7443], ["O", 0.8302, 0.0564, 0.9445], ["O", 0.7789, 0.3836, 0.8327], ["Ga", 0.0694, 0.4952, 0.4033], ["Ga", 0.7357, 0.0454, 0.3649], ["Ga", 0.3081, 0.3396, 0.4084], ["Zr", 0.8958, 0.6818, 0.046], ["O", 0.7127, 0.8867, 0.3394], ["O", 0.9417, 0.2966, 0.9486], ["O", 0.3064, 0.0372, 0.5099], ["O", 0.0448, 0.9085, 0.781], ["O", 0.124, 0.5774, 0.536], ["O", 0.7351, 0.7316, 0.1272], ["Ga", 0.7893, 0.4358, 0.4184], ["Ga", 0.2904, 0.8682, 0.482], ["O", 0.3225, 0.4094, 0.2613], ["O", 0.8508, 0.5571, 0.6998], ["Ga", 0.4873, 0.0671, 0.0988], ["Zr", 0.6404, 0.5795, 0.2041], ["Zr", 0.6806, 0.4639, 0.7115], ["Zr", 0.3164, 0.5902, 0.2352], ["O", 0.2399, 0.9139, 0.9513], ["O", 0.4338, 0.0996, 0.9505], ["O", 0.054, 0.1373, 0.2871], ["O", 0.9133, 0.5464, 0.4261]]}, "structure_after_r2scan": {"lattice_angstrom": [[11.346, 0.115, -0.172], [0.115, 11.534, 0.095], [-0.172, 0.095, 11.391]], "sites_fractional": [["O", 0.3493, 0.2281, 0.6888], ["Ga", 0.446, 0.3312, 0.6071], ["O", 0.2885, 0.4705, 0.75], ["O", 0.5461, 0.4388, 0.1261], ["Ga", 0.9122, 0.2338, 0.2762], ["O", 0.9636, 0.5263, 0.9768], ["Ga", 0.1559, 0.0838, 0.4075], ["O", 0.626, 0.6173, 0.7551], ["O", 0.5397, 0.3479, 0.7381], ["Zr", 0.9698, 0.0192, 0.126], ["O", 0.6663, 0.7703, 0.5467], ["Zr", 0.9273, 0.1886, 0.5883], ["O", 0.5239, 0.0676, 0.5885], ["Zr", 0.293, 0.6005, 0.6198], ["O", 0.1589, 0.5933, 0.3047], ["O", 0.35, 0.4438, 0.5326], ["O", 0.2095, 0.2908, 0.099], ["Zr", 0.7813, 0.2055, 0.9174], ["Ga", 0.3766, 0.8506, 0.2254], ["O", 0.9984, 0.3683, 0.2179], ["O", 0.0344, 0.7029, 0.14], ["Ga", 0.5148, 0.2323, 0.8745], ["Ga", 0.2835, 0.0515, 0.8976], ["O", 0.8489, 0.1148, 0.746], ["Zr", 0.9553, 0.431, 0.8145], ["O", 0.6284, 0.2505, 0.9999], ["O", 0.3869, 0.3236, 0.9187], ["O", 0.1494, 0.3566, 0.3966], ["Ga", 0.149, 0.2812, 0.2463], ["Zr", 0.1133, 0.7776, 0.294], ["O", 0.628, 0.998, 0.103], ["O", 0.9756, 0.3264, 0.6762], ["Zr", 0.5256, 0.7288, 0.4239], ["O", 0.0742, 0.1048, 0.0376], ["O", 0.4518, 0.2582, 0.4624], ["Zr", 0.75, 0.7226, 0.7114], ["O", 0.7814, 0.0745, 0.5225], ["Zr", 0.8096, 0.7532, 0.4319], ["O", 0.8086, 0.2733, 0.1369], ["Zr", 0.8927, 0.9276, 0.8536], ["O", 0.1943, 0.1795, 0.855], ["Ga", 0.2647, 0.3178, 0.7986], ["Zr", 0.1986, 0.5644, 0.8872], ["O", 0.6921, 0.4145, 0.551], ["O", 0.6116, 0.1394, 0.3241], ["O", 0.162, 0.9233, 0.3919], ["O", 0.8424, 0.7481, 0.8701], ["Zr", 0.1986, 0.8347, 0.7783], ["Zr", 0.3735, 0.3669, 0.0884], ["O", 0.4404, 0.6589, 0.5492], ["O", 0.456, 0.903, 0.4266], ["O", 0.796, 0.5311, 0.1131], ["O", 0.1358, 0.3888, 0.8842], ["Ga", 0.1365, 0.8176, 0.0447], ["O", 0.3143, 0.7555, 0.3516], ["O", 0.8537, 0.0785, 0.2592], ["O", 0.3141, 0.9771, 0.7541], ["O", 0.9584, 0.7821, 0.3577], ["O", 0.2773, 0.1844, 0.3384], ["O", 0.8934, 0.7347, 0.5934], ["O", 0.9557, 0.8703, 0.0154], ["O", 0.1248, 0.7229, 0.9153], ["O", 0.6996, 0.4184, 0.2962], ["Ga", 0.9053, 0.4112, 0.086], ["O", 0.467, 0.2217, 0.161], ["O", 0.4805, 0.5911, 0.3011], ["Ga", 0.1066, 0.246, 0.9752], ["Zr", 0.4438, 0.0935, 0.3855], ["Ga", 0.9802, 0.5966, 0.6123], ["O", 0.2928, 0.6764, 0.7862], ["O", 0.2743, 0.757, 0.1374], ["O", 0.6348, 0.144, 0.8082], ["O", 0.8726, 0.2777, 0.4272], ["O", 0.3948, 0.0071, 0.2172], ["O", 0.0592, 0.5667, 0.7571], ["Ga", 0.6586, 0.8652, 0.1817], ["Zr", 0.6842, 0.0507, 0.6696], ["Ga", 0.373, 0.0759, 0.6478], ["Zr", 0.6352, 0.2891, 0.1844], ["O", 0.299, 0.5321, 0.0516], ["O", 0.1069, 0.9129, 0.176], ["O", 0.0641, 0.1179, 0.5319], ["O", 0.6944, 0.6431, 0.3622], ["O", 0.5264, 0.785, 0.2219], ["O", 0.2398, 0.7914, 0.6039], ["O", 0.736, 0.9027, 0.7457], ["O", 0.8473, 0.0554, 0.9785], ["O", 0.7779, 0.3688, 0.8321], ["Ga", 0.0756, 0.4984, 0.4034], ["Ga", 0.7415, 0.0481, 0.3659], ["Ga", 0.3172, 0.3455, 0.4058], ["Zr", 0.8922, 0.6835, 0.0388], ["O", 0.7216, 0.8911, 0.3387], ["O", 0.9458, 0.2975, 0.9582], ["O", 0.3036, 0.0426, 0.5067], ["O", 0.0353, 0.9072, 0.766], ["O", 0.1259, 0.5804, 0.5373], ["O", 0.7388, 0.7364, 0.1303], ["Ga", 0.793, 0.4226, 0.4328], ["Ga", 0.2965, 0.874, 0.4807], ["O", 0.3289, 0.4162, 0.2588], ["O", 0.8416, 0.5472, 0.7014], ["Ga", 0.4865, 0.0712, 0.0989], ["Zr", 0.6473, 0.5743, 0.2052], ["Zr", 0.6766, 0.4584, 0.7141], ["Zr", 0.317, 0.5951, 0.2282], ["O", 0.2285, 0.9137, 0.9463], ["O", 0.4323, 0.0949, 0.9461], ["O", 0.0593, 0.1486, 0.2759], ["O", 0.9182, 0.528, 0.4508]]}, "run_times": ["r²SCAN and HSE06 on the channel's crystal in our DFT code (8 atoms): 26 s on 16 vCPUs (Intel Xeon).", "melt, quench and vibrations of the glass with PET-MAD, 6 runs (110 atoms): 1,661 to 1,994 s each on 4 vCPUs (AMD EPYC).", "r²SCAN relaxation of the glass in our DFT code, 6 runs (110 atoms): 145 to 671 s each on 16 vCPUs (AMD EPYC, Intel Xeon).", "levels of the glass in our DFT code, once with HSE06 and twice with dielectric-dependent PBE0, 6 runs (110 atoms): 253 to 833 s each on 16 vCPUs (AMD EPYC, Intel Xeon).", "melt and quench of the insulator on the channel with PET-MAD, 10 runs (225 atoms): 524 to 4,263 s each on 16 vCPUs (AMD EPYC, Intel Xeon).", "r²SCAN relaxation of the stack in our DFT code, 10 runs (225 atoms): 113 to 406 s each on 16 vCPUs (AMD EPYC, Intel Xeon)."]}